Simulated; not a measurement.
{"formula": "C12H10N4", "space_group": "P2_1/c", "property": "orbital make-up of the electronic states", "method": {"name": "r²SCAN+rVV10, with Löwdin's projections of the states", "program": "our DFT code", "known_error": "In our tests on 61 crystals, our DFT code and VASP agreed within 0.05 eV on a centre and 1 point on a share nine times in ten, but another choice of orbitals often changes a share by 10 to 60% of itself, and typically moves a centre by 0.1 eV, or by 0.3 for an early metal's d and 0.7 for a metal's p."}, "notes": ["Our DFT code projects the states on free atoms' orbitals, made orthogonal by Löwdin's method, and our own script averages over energy, so counts and shares are approximate.", "A shell's centre is the mean energy of the middle 80% of its filled states, over all its element's atoms, and its marks are the means around their 10% and 90% points. Its count includes its share of the bonds, so a formally empty shell has one too.", "What a shell has below the lowest energy that is counted, as in the 2s bands of N, O and F, is left out, so its count can be short.", "Energies are from the valence-band top, and states are counted down to −12 eV. A shell may have gaps between its marks, so its centre is a mean and needn't be a level. Weight in a distant band can pull a mark far out, and the centre too.", "The shares of the highest filled and the lowest empty state are means over any states that are degenerate with them. Those within 0.3 eV can differ, since a flatter band nearby can outweigh that state.", "The rest of the states lies in shells that aren't named, such as most elements' outer s, or in no orbital, as between the atoms.", "The remaining notes are on the crystal's structure and ground state.", "In a crystal of molecules, the gap in r²SCAN+rVV10 was typically 35 to 45% narrower than by G₀W₀ in our tests."], "values": {"filled_shells": {"C 2p": {"electrons_per_atom": 2.7, "centre_eV": -4.8, "lower_mark_eV": -9.3, "upper_mark_eV": -0.9}, "H 1s": {"electrons_per_atom": 0.7, "centre_eV": -5.72, "lower_mark_eV": -9.7, "upper_mark_eV": -2.4}, "N 2p": {"electrons_per_atom": 3.4, "centre_eV": -3.36, "lower_mark_eV": -8.5, "upper_mark_eV": -0.3}}, "shares_within_0.3_eV_of_the_valence_band_top_percent": {"N 2p": 68, "C 2p": 10, "H 1s": 7, "the rest": 15}, "shares_within_0.3_eV_of_the_conduction_band_bottom_percent": {"C 2p": 68, "N 2p": 30, "the rest": 2}, "shares_of_the_highest_filled_state_percent": {"N 2p": 72, "C 2p": 6, "H 1s": 6, "the rest": 16}, "shares_of_the_lowest_empty_state_percent": {"C 2p": 65, "N 2p": 32, "the rest": 3}}, "structure": {"cell": {"a": 3.66, "b": 10.826, "c": 12.586, "beta": 89.9}, "sites": [["C", "4e", 0.0258, 0.2394, 0.1554], ["C", "4e", 0.1044, 0.2261, 0.2628], ["C", "4e", 0.2302, 0.0443, 0.1187], ["C", "4e", 0.2575, 0.1157, 0.2985], ["C", "4e", 0.3216, 0.0228, 0.2237], ["C", "4e", 0.3442, 0.1015, 0.4104], ["H", "4e", 0.0925, 0.6753, 0.8744], ["H", "4e", 0.0482, 0.1998, 0.8186], ["H", "4e", 0.2713, 0.5273, 0.5594], ["H", "4e", 0.3015, 0.1806, 0.4631], ["H", "4e", 0.4445, 0.5637, 0.748], ["N", "4e", 0.0865, 0.1507, 0.0837], ["N", "4e", 0.4668, 0.5019, 0.946]], "relaxed_in": "r²SCAN+rVV10", "starting_structure": "a measured one from the Crystallography Open Database"}, "ground_state": {"method": "r²SCAN+rVV10", "program": "our DFT code", "energy_above_hull_meV_per_atom": 278, "magnetic_order": "none"}, "notes_on_the_results": {"notes": ["The remaining notes are on the crystal's structure and ground state.", "Its volume ends 8% smaller than in the measured structure from which it began. The calculation leaves out thermal and zero-point expansion."]}, "run_times": {"this_property": ["Our DFT code, r²SCAN+rVV10 single point with density of states (52 atoms, 63 k-points, 375-point k-mesh for the density of states): 53 s on 16 vCPUs (AMD EPYC)."]}}